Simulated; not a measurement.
{"series": "Core levels after adsorption of the hydrides of group 15 on bare monoclinic HfO₂(001)", "what_changes": "the element", "about": "These values are gathered from the members' own records, and the series may have further members that aren't given here. A pair of members is compared in the methods that have both. The methods disagree on it if two put it in opposite orders, each by more than any stated margin, and it's otherwise too close to tell if one is within that margin. Signs are counted likewise. A percentage is null where the mean size is within the margin. Agreement between methods doesn't show that they're right.", "quantities": [{"quantity": "shift of the named atom's line from the free molecule's, in eV", "methods_and_checks": ["Plane-wave PAW DFT in VASP 6.6.1, as the difference of total energies with and without a core hole, corrected on a surface for the hole's periodic images. Each functional takes the same structure, which r²SCAN+rVV10 in our DFT code relaxed, mostly from a learned potential's proposal. Each element's binding energies are tied to one measured line, so the functionals' agreement on their size shows little, and it's their changes between members that test them. The runs have a frozen core, and on our test molecules r²SCAN's 2p shifts of Al, Si, P and S were on average 6 to 7% larger than all-electron PySCF's, by up to 0.6 eV, and some metals' were off by as large a share or more. A small shift whose initial- and final-state parts nearly cancel can be off by a larger one. A member with unlike atoms of an element gives the sort that its note names. Unless the quantity names an element, that atom can be of another element from one member to the next, as the one that binds comes first. Outside metals each face has its own zero, its vacuum level, so a change of binding energy between faces includes that of their potentials, and spectra wouldn't show it as it stands. Members can differ in their site and coverage, and their own records have the known errors."], "members": [{"member": "NH3", "note": "1s of N in NH3, bonded to 3 H, and to Hf of the surface; counted from free NH3's N bonded to 3 H; its sort is unchecked against measurements", "r²SCAN": 0.5, "HSE06": 0.55, "PBEsol": 0.41}, {"member": "PH3", "note": "2p3/2 of P in PH3, bonded to 3 H, and to Hf of the surface; counted from free PH3's P bonded to 3 H; its sort is unchecked against measurements", "r²SCAN": -0.03, "HSE06": 0.04, "PBEsol": -0.12}, {"member": "AsH3", "note": "3d5/2 of As in AsH3, bonded to 3 H, and to Hf of the surface; counted from free AsH3's As bonded to 3 H; its sort is unchecked against measurements", "r²SCAN": -0.17, "HSE06": -0.1, "PBEsol": -0.25}], "agreement": {"margin": 0.1, "all methods": {"on_each_member's_sign": {"agree": 1, "disagree": 0, "too_close_to_tell": 2}, "on_each_pair's_order": {"agree": 3, "disagree": 0}}, "HSE06 against r²SCAN": {"on_each_member's_sign": {"agree": 1, "disagree": 0, "too_close_to_tell": 2}, "on_each_pair's_order": {"agree": 3, "disagree": 0}, "mean_difference": 0.0633, "mean_absolute_difference_as_percent_of_the_mean_size": 27.1, "mean_absolute_difference_in_changes_between_members_as_percent_of_their_mean_size": 3.0}, "PBEsol against r²SCAN": {"on_each_member's_sign": {"agree": 2, "disagree": 0, "too_close_to_tell": 1}, "on_each_pair's_order": {"agree": 3, "disagree": 0}, "mean_difference": -0.0867, "mean_absolute_difference_as_percent_of_the_mean_size": 37.1, "mean_absolute_difference_in_changes_between_members_as_percent_of_their_mean_size": 1.5}}}, {"quantity": "shift from the substrate's own line, of a surface atom that the species has changed, in eV", "methods_and_checks": ["Plane-wave PAW DFT in VASP 6.6.1, as the difference of total energies with and without a core hole, corrected on a surface for the hole's periodic images. Each functional takes the same structure, which r²SCAN+rVV10 in our DFT code relaxed, mostly from a learned potential's proposal. Each element's binding energies are tied to one measured line, so the functionals' agreement on their size shows little, and it's their changes between members that test them. The runs have a frozen core, and on our test molecules r²SCAN's 2p shifts of Al, Si, P and S were on average 6 to 7% larger than all-electron PySCF's, by up to 0.6 eV, and some metals' were off by as large a share or more. A small shift whose initial- and final-state parts nearly cancel can be off by a larger one. A member with unlike atoms of an element gives the sort that its note names. Unless the quantity names an element, that atom can be of another element from one member to the next, as the one that binds comes first. Outside metals each face has its own zero, its vacuum level, so a change of binding energy between faces includes that of their potentials, and spectra wouldn't show it as it stands. Members can differ in their site and coverage, and their own records have the known errors."], "members": [{"member": "NH3", "note": "4f7/2 of surface Hf bonded to 5 O, and to N of the species; its sort is unchecked against measurements", "r²SCAN": 0.02, "HSE06": 0.02, "PBEsol": 0.03}, {"member": "PH3", "note": "4f7/2 of surface Hf bonded to 5 O, and to P of the species; its sort is unchecked against measurements", "r²SCAN": -0.05, "HSE06": -0.05, "PBEsol": -0.03}, {"member": "AsH3", "note": "4f7/2 of surface Hf bonded to 5 O, and to As of the species; its sort is unchecked against measurements", "r²SCAN": -0.04, "HSE06": -0.04, "PBEsol": -0.03}], "agreement": {"margin": 0.1, "all methods": {"on_each_member's_sign": {"agree": 0, "disagree": 0, "too_close_to_tell": 3}, "on_each_pair's_order": {"agree": 0, "disagree": 0, "too_close_to_tell": 3}}, "HSE06 against r²SCAN": {"on_each_member's_sign": {"agree": 0, "disagree": 0, "too_close_to_tell": 3}, "on_each_pair's_order": {"agree": 0, "disagree": 0, "too_close_to_tell": 3}, "mean_difference": 0.0, "mean_absolute_difference_as_percent_of_the_mean_size": null, "mean_absolute_difference_in_changes_between_members_as_percent_of_their_mean_size": null}, "PBEsol against r²SCAN": {"on_each_member's_sign": {"agree": 0, "disagree": 0, "too_close_to_tell": 3}, "on_each_pair's_order": {"agree": 0, "disagree": 0, "too_close_to_tell": 3}, "mean_difference": 0.0133, "mean_absolute_difference_as_percent_of_the_mean_size": null, "mean_absolute_difference_in_changes_between_members_as_percent_of_their_mean_size": null}}}]}